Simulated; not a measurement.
{"formula": "MoPt2Si3", "space_group": "Pmc2_1", "property": "surface energy and work function", "of": {"face": "(1 2 0)", "termination": "Si, with Mo at 0.43 Å beneath it as cut"}, "method": {"name": "r²SCAN on a slab", "program": "dft", "known_error": "In our r²SCAN tests, work functions were 0.2 eV too low on average and up to 0.7 (37 faces of 16 crystals), and five elements' mean surface energies within 21% of measurement; compounds' are untested."}, "notes": ["The surface stress is rough: in our test on one face of a metal, it went from 0.8 to 1.9 N/m with the mesh and the thickness.", "The cut breaks 12.6 Pt–Si (2.41 to 2.73 Å), 9.4 Mo–Si (2.53 to 2.57 Å), 3.1 Mo–Mo (3.36 Å), 3.1 Mo–Pt (2.94 Å) and 3.1 Pt–Pt (2.93 Å) bonds per nm², for the two new faces together.", "The slab is bare and stoichiometric. A learned potential (PET-OMat) chose its cut and starting positions, from which r²SCAN relaxed it. A reconstruction may have been missed, and no other thickness was tried.", "The values leave out spin–orbit coupling."], "values": {"surface_energy_J_per_m2": 1.88, "work_function_eV": 4.68, "tensile_surface_stress_averaged_over_directions_N_per_m": 0.6, "outer_atoms_move_out_from_slab_middle_A": {"Si": -0.26}}, "structure": {"cell": {"a": 3.486, "b": 9.205, "c": 5.501}, "sites": [["Mo", "2a", 0, 0.1051, 0], ["Pt", "2a", 0, 0.2148, 0.4988], ["Pt", "2b", 0.5, 0.4705, 0.5], ["Si", "2a", 0, 0.3729, 0.1553], ["Si", "2b", 0.5, 0.0649, 0.3277], ["Si", "2b", 0.5, 0.2783, 0.816]], "relaxed_in": "r²SCAN", "starting_structure": "a measured one from the Crystallography Open Database", "slab": {"atoms": 48, "thickness_A": 11.1, "surface_cell": {"a": 5.5, "b": 11.55, "gamma": 90.0}}}, "ground_state": {"method": "r²SCAN", "program": "dft", "energy_above_hull_meV_per_atom": 0, "magnetic_order": "none"}, "run_times": {"this_property": ["The learned potential PET-OMat, first guess at the structure, which DFT may not use (12 atoms): 8 s on 4 vCPUs (Intel Xeon).", "The learned potential PET-OMat, screening and relaxations of candidate slabs, 3 runs (at most 112 atoms): from 41 s (1 face) to 3.1 min (14 faces) on 16 vCPUs (Intel Xeon), summing to 4.7 min.", "r²SCAN relaxation in a fixed cell, 3 runs (cell with vacuum): from 41 s (24 atoms, 44 k-points, 5 steps) to 2.1 min (48 atoms, 28 k-points, 6 steps) on 16 vCPUs (AMD EPYC), summing to 3.7 min.", "r²SCAN single point, 6 runs: from 25 s (12 atoms, 1,152 k-points) to 81 s (48 atoms, 50 k-points, cell with vacuum) on 16 vCPUs (AMD EPYC), summing to 4.5 min.", "Together these used 3.4 vCPU-hours.", "These runs were for 3 cuts of its faces together."]}}